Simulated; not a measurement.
{"formula": "Mo2RuPd", "space_group": "I4/mmm", "property": "Mössbauer parameters", "of": {"nucleus": "99Ru"}, "method": {"name": "r²SCAN", "program": "dft", "known_error": "In our tests its isomer shifts missed 11 measured ones by 0.06 mm/s on average, of a range of 1.9."}, "notes": ["The parameters are for atoms at rest. Velocities are for the γ ray of 89.4 keV. The coupling is eQVzz, for the excited level's tabulated quadrupole moment Q of +231 mb (Stone, IAEA, INDC(NDS)-0833, 2021).", "The isomer shift is against Ru metal, from the density at the nucleus by a straight line that is fitted to the measured shifts of 11 sites. Four of those are complex ions, which we calculated in salts of our own choice. We haven't compared this nucleus's calculated couplings with measured ones."], "values": {"sites": {"Ru": {"isomer_shift_mm_per_s": 0.01, "quadrupole_coupling_mm_per_s": 0.01, "Vzz_1e21_V_per_m2": 0.094, "asymmetry": 0, "Vzz_axis": "along c"}}}, "structure": {"cell": {"a": 3.888, "c": 7.782}, "sites": [["Mo", "4d", 0, 0.5, 0.25], ["Ru", "2a", 0, 0, 0], ["Pd", "2b", 0, 0, 0.5]], "relaxed_in": "r²SCAN", "starting_structure": "a calculated one from the Alexandria database"}, "ground_state": {"method": "r²SCAN", "program": "dft", "energy_above_hull_meV_per_atom": 71, "magnetic_order": "none"}, "notes_on_the_results": {"notes": ["By Löwdin's projections, Ru's d orbitals hold 7.27 electrons, and dxy + dx²−y² − (dxz + dyz)/2 − dz² is +0.09, with z along the axis of Vzz. These counts move charge from anions to cations, so they compare only between sites with like neighbours, and to about 0.03 electron. A positive imbalance makes Vzz more positive, but uneven p orbitals, which aren't counted, often outweigh it."]}, "run_times": {"this_property": ["r²SCAN single point with electric field gradients (4 atoms, 18,000 k-points): 22 s on 16 vCPUs (Intel Xeon).", "r²SCAN single point with electric field gradients (4 atoms, 6,615 k-points): 34 s on 4 vCPUs (Intel Xeon).", "r²SCAN single point (4 atoms, 3,456 k-points): 27 s on 4 vCPUs (Intel Xeon).", "Together these used 9.9 vCPU-minutes."]}}